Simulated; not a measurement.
{"film": "phosphosilicate glass with one P to eight Si", "gas": "H₂S", "bond": "Si–O", "reaction": "Si–O + H₂S → Si–SH + H–O", "method": "Plane-wave PAW DFT in VASP 6.6.1, at Γ, in fixed periodic cells with one molecule and no spin. The learned potential PET-MAD, with D3(BJ), proposed paths from each bond's roomiest sides, chose the bonds that DFT repeats, and chose the optimiser's steps. r²SCAN+rVV10 converged every minimum and saddle on its own forces at 400 eV, and relaxed down both sides of each saddle. Vibrations, and the energies that an outcome or a doubt quotes, are also at those settings. The other energies are single points at those structures, at 600 eV and with harder PAW datasets for most non-metals, in r²SCAN+rVV10, r²SCAN, rev-vdW-DF2 and PBE0-D3(BJ), of which the last three may prefer other structures. The top and the products were also tried as a triplet and with opposed spins, in r²SCAN+rVV10.", "cells": "The film is modelled by 5 periodic cells, with no surface, which were chosen from 12 for a low energy and a wide gap. Each was built from chosen groups, with no dangling bond, by Wooten, Winer and Weaire's bond switching on our own rough springs, at a chosen 2.2 g/cm³, so its chemistry is assumed, and a deposited film has more defects. The learned potential PET-MAD-S 1.6 then relaxed each, with or without a brief anneal, and kept whichever of 50 or more local disturbances lowered it, and r²SCAN+rVV10 relaxed it to zero stress. This record uses 3 of them, with their atoms relaxed again in VASP.", "atoms_in_a_cell": {"Si": 32, "P": 4, "O": 74}, "check_against_measurements": "These reactions missed our check against the literature, which is thin, and covers only H₂O and H₂ at Si–O, Ge–O, Si–Si and Si–N. With zero-point energies, r²SCAN+rVV10's lowest energies of reaction were 0.5 to 1.6 eV under four measured enthalpies, in silica, a sodium silicate and amorphous silicon, with one sign right. That mean error of 1.1 eV, or 530% of their size, misses both our first mark of 35% and the looser 0.3 eV that replaced it. Looking afterwards, we found each measured value between our lowest and typical ones, so these quickly made cells' most strained bonds are probably weaker than those that such measurements see. Only two of three measured orders were right, as H₂ came out harder to free from silicon than from its nitride. Two barriers met their mark of 25% on average, which says little: H₂'s release from silicon was 36% too high, and SiO₂'s typical barrier for H₂O matched a value that a model only extrapolates from the growth of cracks.", "known_errors": "In 14 such reactions of small molecules, all four functionals put the top too low against CCSD(T), by 0.16 to 0.23 eV on average (12 to 18%). So their agreement doesn't bound the error, and a rate may be 10³ to 10⁴ times too high at 25 °C, though tunnelling would raise the true one. Their energies of reaction were 0.03 to 0.05 eV off (4 to 8%). At 26 bonds in films, none of them a sulphide or selenide, our second DFT code agreed in r²SCAN+rVV10 to about 0.01 eV (1 to 2%). So did a 2×2×2 mesh, but for In₂O₃ and silicon's Si–Si, where it was 0.05 to 0.08 eV higher (3 to 13%). The search can miss the molecule's lowest pose near a bond, which leaves a barrier too low. The rest is by the learned potential. In a cell twice as wide, tops moved by 0.05 eV on average (3%) and products by 0.08 eV (13%), mostly down. The choice of random bonds leaves a typical value unsure by about 0.2 eV (11% of a top, and 27% of an energy of reaction), and a lowest value depends on these cells' few most strained bonds. In eight cases of silicon's compounds with no metal, a search with twice the effort moved no lowest or median top or energy of reaction by over 0.07 eV (7% of their mean size).", "definitions": "The molecule H–Y splits across one of the film's bonds M–X, to give M–Y and X–H. Here M is Si, X is O, and Y is the molecule's S. Energies over the free gas include the strain of making room in a cell of fixed volume, which a surface would spare, and which can outweigh the bonds' own energies in a dense film or for a large molecule. The molecule reacts alone, inside the film. A second molecule, a surface, a charge or a radical can lower the barrier greatly. Other reactions, as where H goes to an atom that isn't bonded to M, weren't searched, and may be easier or end lower. These products too may lie lower once they have moved further apart. The top is the path's highest saddle, and the barrier counts from the lowest minimum found before it, which is usually the intact molecule near the bond or bound to M. Its way through the film to that minimum isn't included, and may be the slower step. The potential also proposed other forms of the molecule and of the products near the path's two ends, and the ways between those and the path weren't followed. The energy of reaction is that of the products' lowest form found. Where the film relaxed lower once the gas was taken away, energies count from that. Rates are for one bond, by harmonic transition-state theory, with no tunnelling or back reaction. Only the molecule, M, X and X's own H vibrate, none more softly than 60 cm⁻¹. A prefactor goes with the barrier as given, and so holds the zero-point term. The rate at 1 bar is the rate once there times the chance that a molecule is there, in equilibrium with an ideal gas, and free energies have each gas at 1 bar. The film needn't last at these temperatures.", "search": "The cells have 384 such bonds. The potential searched 24 at random, and 24 more whose tops or products were their cell's lowest in a quicker look at the rest. At the random ones it found a saddle at 23 and products that didn't last at 1. Those counts aren't DFT's.", "summary_eV": {"the lowest top over the free gas": {"r²SCAN+rVV10": 1.02, "r²SCAN": 1.34, "rev-vdW-DF2": 0.99, "PBE0-D3(BJ)": 1.03}, "the barrier at the bond with the lowest top": {"r²SCAN+rVV10": 1.36, "r²SCAN": 1.37, "rev-vdW-DF2": 1.26, "PBE0-D3(BJ)": 1.38}, "the lowest energy of reaction": {"r²SCAN+rVV10": 0.07, "r²SCAN": 0.38, "rev-vdW-DF2": 0.11, "PBE0-D3(BJ)": 0.02}, "a typical top over the free gas": {"r²SCAN+rVV10": 2.31, "r²SCAN": 2.67, "rev-vdW-DF2": 2.19, "PBE0-D3(BJ)": 2.33, "note": "It's over 3 bonds."}, "a typical barrier": {"r²SCAN+rVV10": 2.0, "r²SCAN": 2.0, "rev-vdW-DF2": 1.77, "PBE0-D3(BJ)": 2.02, "note": "It's over 3 bonds."}, "a typical energy of reaction": {"r²SCAN+rVV10": 1.28, "r²SCAN": 1.64, "rev-vdW-DF2": 1.25, "PBE0-D3(BJ)": 1.25, "note": "It's over 3 bonds."}}, "methods_agree_on": {"the sign of the lowest energy of reaction": true, "the sign of a typical energy of reaction": true, "the order of the bonds' tops": true, "the order of their energies of reaction": true}, "bonds": [{"cell": 1, "atoms_M_and_X": [9, 89], "chosen_for": "being typical", "outcome": "The path has one saddle. The products' lowest form is 0.08 eV under the path's own end.", "over_the_free_gas_and_the_bare_film_eV": {"before the top": {"r²SCAN+rVV10": 0.75, "r²SCAN": 1.12, "rev-vdW-DF2": 0.79, "PBE0-D3(BJ)": 0.76}, "top": {"r²SCAN+rVV10": 2.24, "r²SCAN": 2.6, "rev-vdW-DF2": 2.16, "PBE0-D3(BJ)": 2.29}, "products": {"r²SCAN+rVV10": 1.37, "r²SCAN": 1.72, "rev-vdW-DF2": 1.3, "PBE0-D3(BJ)": 1.36}}, "barrier_eV": {"r²SCAN+rVV10": 1.48, "r²SCAN": 1.48, "rev-vdW-DF2": 1.37, "PBE0-D3(BJ)": 1.53}, "r²SCAN+rVV10": {"zero-point_energies_to_add_eV": {"before the top": 0.11, "top": 0.03, "products": 0.16}, "top's_imaginary_wavenumber_with_the_rest_of_the_film_held_per_cm": 454, "bare_film": {"M's_neighbours_Å": "O 1.59, O 1.60, O 1.62, O 1.62", "X's_neighbours_Å": "Si 1.62, Si 1.62", "angles_at_X_from_M_degrees": [148], "distances_Å": {"M–X": 1.62}, "Bader_charges": {"M": 3.28, "X": -1.64}, "gap_at_Γ_eV": {"r²SCAN+rVV10": 5.77, "PBE0-D3(BJ)": 7.79}}, "before the top": {"distances_Å": {"M–X": 1.63, "M–Y": 3.56, "Y–H": 1.34, "X–H": 2.45}, "Bader_charges": {"M": 3.27, "X": -1.65, "Y": 0.09, "H": -0.02}, "Y's_neighbours_Å": "H 1.34, H 1.34", "gap_at_Γ_eV": {"r²SCAN+rVV10": 4.85, "PBE0-D3(BJ)": 6.62}}, "top": {"distances_Å": {"M–X": 1.89, "M–Y": 2.36, "Y–H": 1.72, "X–H": 1.14}, "Bader_charges": {"M": 3.18, "X": -1.52, "Y": -0.52, "H": 0.51}, "gap_at_Γ_eV": {"r²SCAN+rVV10": 5.07, "PBE0-D3(BJ)": 6.78}}, "products": {"distances_Å": {"M–X": 3.01, "M–Y": 2.12, "Y–H": 2.81, "X–H": 0.97}, "Bader_charges": {"M": 3.13, "X": -1.46, "Y": -0.6, "H": 0.66}, "Y's_neighbours_Å": "H 1.35, Si 2.12", "gap_at_Γ_eV": {"r²SCAN+rVV10": 4.88, "PBE0-D3(BJ)": 6.64}}, "atoms_about_M_at_the_top_Å": "Si(M) 0.00 0.00 0.00; O 1.08 -0.69 -0.98; O -1.28 -0.90 0.48; O 0.92 -0.11 1.37; O(X) -0.27 1.85 0.29; H(H) -1.10 1.71 -0.48; S(Y) -1.36 0.67 -1.82; H -0.47 1.44 -2.45; Si 0.57 0.28 2.87; O -0.89 0.96 2.93; Si 0.49 3.29 -0.12; O 2.01 2.96 -0.47; O -3.38 -1.32 -1.18; O -0.23 3.76 -1.48; O 0.40 4.38 1.06; O -2.43 4.29 -0.28; Si -1.71 4.36 -1.74; O -2.60 1.33 -4.35", "rates": {"25 °C": {"log10_prefactor_per_s": 13.8, "log10_rate_once_there_per_s": -11.3, "log10_rate_at_1_bar_per_s": -33.9, "its_range_over_the_methods": [-40.1, -32.7], "free_energy_of_reaction_eV": 2.01}, "400 °C": {"log10_prefactor_per_s": 13.1, "log10_rate_once_there_per_s": 2.0, "log10_rate_at_1_bar_per_s": -12.6, "its_range_over_the_methods": [-15.4, -12.1], "free_energy_of_reaction_eV": 2.64}, "900 °C": {"log10_prefactor_per_s": 12.9, "log10_rate_once_there_per_s": 6.5, "log10_rate_at_1_bar_per_s": -5.2, "its_range_over_the_methods": [-6.8, -4.9], "free_energy_of_reaction_eV": 3.44}}}}, {"cell": 1, "atoms_M_and_X": [26, 80], "chosen_for": "being typical", "outcome": "The path has one saddle. The products' lowest form is 0.22 eV under the path's own end.", "over_the_free_gas_and_the_bare_film_eV": {"before the top": {"r²SCAN+rVV10": -0.23, "r²SCAN": 0.12, "rev-vdW-DF2": -0.14, "PBE0-D3(BJ)": -0.24}, "top": {"r²SCAN+rVV10": 2.33, "r²SCAN": 2.69, "rev-vdW-DF2": 2.22, "PBE0-D3(BJ)": 2.33}, "products": {"r²SCAN+rVV10": 0.93, "r²SCAN": 1.29, "rev-vdW-DF2": 0.96, "PBE0-D3(BJ)": 0.88}}, "barrier_eV": {"r²SCAN+rVV10": 2.56, "r²SCAN": 2.56, "rev-vdW-DF2": 2.36, "PBE0-D3(BJ)": 2.57}, "r²SCAN+rVV10": {"zero-point_energies_to_add_eV": {"before the top": 0.08, "top": 0.07, "products": 0.14}, "top's_imaginary_wavenumber_with_the_rest_of_the_film_held_per_cm": 130, "bare_film": {"M's_neighbours_Å": "O 1.60, O 1.61, O 1.61, O 1.62", "X's_neighbours_Å": "Si 1.60, Si 1.61", "angles_at_X_from_M_degrees": [158], "distances_Å": {"M–X": 1.61}, "Bader_charges": {"M": 3.27, "X": -1.64}, "gap_at_Γ_eV": {"r²SCAN+rVV10": 5.77, "PBE0-D3(BJ)": 7.79}}, "before the top": {"distances_Å": {"M–X": 1.62, "M–Y": 4.01, "Y–H": 1.34, "X–H": 4.0}, "Bader_charges": {"M": 3.27, "X": -1.64, "Y": 0.02, "H": 0.02}, "Y's_neighbours_Å": "H 1.34, H 1.34", "gap_at_Γ_eV": {"r²SCAN+rVV10": 4.62, "PBE0-D3(BJ)": 6.34}}, "top": {"distances_Å": {"M–X": 1.99, "M–Y": 2.36, "Y–H": 1.83, "X–H": 1.07}, "Bader_charges": {"M": 3.15, "X": -1.5, "Y": -0.53, "H": 0.56}, "gap_at_Γ_eV": {"r²SCAN+rVV10": 4.72, "PBE0-D3(BJ)": 6.42}}, "products": {"distances_Å": {"M–X": 3.49, "M–Y": 2.09, "Y–H": 3.19, "X–H": 0.97}, "Bader_charges": {"M": 3.13, "X": -1.47, "Y": -0.71, "H": 0.66}, "Y's_neighbours_Å": "H 1.35, Si 2.09", "gap_at_Γ_eV": {"r²SCAN+rVV10": 4.86, "PBE0-D3(BJ)": 6.59}}, "atoms_about_M_at_the_top_Å": "Si(M) 0.00 0.00 0.00; O 0.76 -1.02 1.02; O -1.00 -0.60 -1.14; O -1.15 0.53 1.04; O(X) 0.74 1.84 0.22; H(H) 1.64 1.41 -0.18; S(Y) 1.90 0.06 -1.40; H 2.62 -0.74 -0.61; Si 0.63 3.23 -0.69; O 0.31 2.77 -2.20; O -0.56 4.17 -0.13; O 2.07 3.93 -0.56; O 2.07 1.66 -3.91; O 4.03 2.85 0.77", "rates": {"25 °C": {"log10_prefactor_per_s": 12.0, "log10_rate_once_there_per_s": -31.3, "log10_rate_at_1_bar_per_s": -36.1, "its_range_over_the_methods": [-42.2, -34.4], "free_energy_of_reaction_eV": 1.54}, "400 °C": {"log10_prefactor_per_s": 11.8, "log10_rate_once_there_per_s": -7.4, "log10_rate_at_1_bar_per_s": -13.7, "its_range_over_the_methods": [-16.3, -12.9], "free_energy_of_reaction_eV": 2.15}, "900 °C": {"log10_prefactor_per_s": 11.7, "log10_rate_once_there_per_s": 0.7, "log10_rate_at_1_bar_per_s": -5.8, "its_range_over_the_methods": [-7.4, -5.4], "free_energy_of_reaction_eV": 2.91}}}}, {"cell": 2, "atoms_M_and_X": [17, 95], "chosen_for": "low products", "outcome": "The path has one saddle. The products' lowest form is 0.09 eV under the path's own end.", "over_the_free_gas_and_the_bare_film_eV": {"before the top": {"r²SCAN+rVV10": -0.46, "r²SCAN": -0.16, "rev-vdW-DF2": -0.42, "PBE0-D3(BJ)": -0.48}, "top": {"r²SCAN+rVV10": 2.71, "r²SCAN": 3.03, "rev-vdW-DF2": 2.61, "PBE0-D3(BJ)": 2.69}, "products": {"r²SCAN+rVV10": 0.07, "r²SCAN": 0.38, "rev-vdW-DF2": 0.11, "PBE0-D3(BJ)": 0.02}}, "barrier_eV": {"r²SCAN+rVV10": 3.17, "r²SCAN": 3.19, "rev-vdW-DF2": 3.03, "PBE0-D3(BJ)": 3.17}, "r²SCAN+rVV10": {"zero-point_energies_to_add_eV": {"before the top": 0.03, "top": 0.03, "products": 0.13}, "top's_imaginary_wavenumber_with_the_rest_of_the_film_held_per_cm": 494, "bare_film": {"M's_neighbours_Å": "O 1.61, O 1.63, O 1.63, O 1.63", "X's_neighbours_Å": "Si 1.60, Si 1.63", "angles_at_X_from_M_degrees": [137], "distances_Å": {"M–X": 1.63}, "Bader_charges": {"M": 3.26, "X": -1.63}, "gap_at_Γ_eV": {"r²SCAN+rVV10": 5.94, "PBE0-D3(BJ)": 7.93}}, "before the top": {"distances_Å": {"M–X": 1.63, "M–Y": 4.51, "Y–H": 1.34, "X–H": 4.11}, "Bader_charges": {"M": 3.26, "X": -1.63, "Y": 0.08, "H": -0.03}, "Y's_neighbours_Å": "H 1.34, H 1.34", "gap_at_Γ_eV": {"r²SCAN+rVV10": 4.65, "PBE0-D3(BJ)": 6.32}}, "top": {"distances_Å": {"M–X": 1.79, "M–Y": 2.38, "Y–H": 1.88, "X–H": 1.13}, "Bader_charges": {"M": 3.19, "X": -1.53, "Y": -0.5, "H": 0.56}, "gap_at_Γ_eV": {"r²SCAN+rVV10": 4.67, "PBE0-D3(BJ)": 6.35}}, "products": {"distances_Å": {"M–X": 3.31, "M–Y": 2.11, "Y–H": 5.08, "X–H": 0.97}, "Bader_charges": {"M": 3.14, "X": -1.47, "Y": -0.69, "H": 0.66}, "Y's_neighbours_Å": "H 1.35, Si 2.11", "gap_at_Γ_eV": {"r²SCAN+rVV10": 4.85, "PBE0-D3(BJ)": 6.53}}, "atoms_about_M_at_the_top_Å": "Si(M) 0.00 0.00 0.00; O -1.18 0.96 0.60; O 0.52 1.10 -1.13; O 0.15 -0.92 1.40; O(X) -0.89 -1.06 -1.13; H(H) 0.13 -1.47 -1.37; S(Y) 1.87 -1.28 -0.71; H 2.37 -0.51 -1.69; Si -2.04 -2.25 -1.14; O 0.37 -0.27 -3.51; O -3.02 -2.09 0.15; O -1.04 -3.49 -1.09; O 1.77 -3.89 0.53; O -3.00 -2.39 -2.45", "rates": {"25 °C": {"log10_prefactor_per_s": 10.8, "log10_rate_once_there_per_s": -42.8, "log10_rate_at_1_bar_per_s": -42.9, "its_range_over_the_methods": [-47.2, -40.6], "free_energy_of_reaction_eV": 0.67}, "400 °C": {"log10_prefactor_per_s": 10.3, "log10_rate_once_there_per_s": -13.4, "log10_rate_at_1_bar_per_s": -16.1, "its_range_over_the_methods": [-18.5, -15.3], "free_energy_of_reaction_eV": 1.26}, "900 °C": {"log10_prefactor_per_s": 10.2, "log10_rate_once_there_per_s": -3.4, "log10_rate_at_1_bar_per_s": -7.1, "its_range_over_the_methods": [-8.5, -6.7], "free_energy_of_reaction_eV": 1.99}}}}, {"cell": 2, "atoms_M_and_X": [27, 77], "chosen_for": "a low top", "outcome": "The path has one saddle.", "over_the_free_gas_and_the_bare_film_eV": {"before the top": {"r²SCAN+rVV10": -0.33, "r²SCAN": -0.02, "rev-vdW-DF2": -0.26, "PBE0-D3(BJ)": -0.35}, "top": {"r²SCAN+rVV10": 1.02, "r²SCAN": 1.34, "rev-vdW-DF2": 0.99, "PBE0-D3(BJ)": 1.03}, "products": {"r²SCAN+rVV10": 0.49, "r²SCAN": 0.82, "rev-vdW-DF2": 0.58, "PBE0-D3(BJ)": 0.43}}, "barrier_eV": {"r²SCAN+rVV10": 1.36, "r²SCAN": 1.37, "rev-vdW-DF2": 1.26, "PBE0-D3(BJ)": 1.38}, "r²SCAN+rVV10": {"zero-point_energies_to_add_eV": {"before the top": 0.07, "top": -0.01, "products": 0.14}, "top's_imaginary_wavenumber_with_the_rest_of_the_film_held_per_cm": 729, "bare_film": {"M's_neighbours_Å": "O 1.61, O 1.63, O 1.63, O 1.63", "X's_neighbours_Å": "Si 1.63, Si 1.63", "angles_at_X_from_M_degrees": [127], "distances_Å": {"M–X": 1.63}, "Bader_charges": {"M": 3.27, "X": -1.62}, "gap_at_Γ_eV": {"r²SCAN+rVV10": 5.94, "PBE0-D3(BJ)": 7.93}}, "before the top": {"distances_Å": {"M–X": 1.63, "M–Y": 4.25, "Y–H": 1.34, "X–H": 2.51}, "Bader_charges": {"M": 3.27, "X": -1.63, "Y": 0.06, "H": -0.01}, "Y's_neighbours_Å": "H 1.34, H 1.34", "gap_at_Γ_eV": {"r²SCAN+rVV10": 4.28, "PBE0-D3(BJ)": 5.92}}, "top": {"distances_Å": {"M–X": 1.82, "M–Y": 2.43, "Y–H": 1.59, "X–H": 1.23}, "Bader_charges": {"M": 3.17, "X": -1.54, "Y": -0.42, "H": 0.47}, "gap_at_Γ_eV": {"r²SCAN+rVV10": 5.24, "PBE0-D3(BJ)": 6.94}}, "products": {"distances_Å": {"M–X": 2.9, "M–Y": 2.15, "Y–H": 2.17, "X–H": 0.98}, "Bader_charges": {"M": 3.14, "X": -1.48, "Y": -0.62, "H": 0.63}, "Y's_neighbours_Å": "H 1.35, Si 2.15", "gap_at_Γ_eV": {"r²SCAN+rVV10": 5.06, "PBE0-D3(BJ)": 6.76}}, "atoms_about_M_at_the_top_Å": "Si(M) 0.00 0.00 0.00; O 0.43 -1.17 1.06; O 0.79 -0.09 -1.46; O 0.87 1.30 0.58; O(X) -1.41 -0.97 -0.63; H(H) -2.17 -0.32 0.08; S(Y) -1.99 0.91 1.08; H -1.83 0.09 2.13; O -1.37 1.93 -1.77; Si -1.87 -1.60 -2.07; O -0.97 -0.92 -3.23; O -1.63 -3.22 -2.08; O -3.43 -1.25 -2.16", "rates": {"25 °C": {"log10_prefactor_per_s": 13.1, "log10_rate_once_there_per_s": -9.8, "log10_rate_at_1_bar_per_s": -12.4, "its_range_over_the_methods": [-17.8, -11.8], "free_energy_of_reaction_eV": 1.11}, "400 °C": {"log10_prefactor_per_s": 12.4, "log10_rate_once_there_per_s": 2.2, "log10_rate_at_1_bar_per_s": -2.7, "its_range_over_the_methods": [-5.1, -2.5], "free_energy_of_reaction_eV": 1.72}, "900 °C": {"log10_prefactor_per_s": 12.1, "log10_rate_once_there_per_s": 6.3, "log10_rate_at_1_bar_per_s": 0.8, "its_range_over_the_methods": [-0.6, 1.0], "free_energy_of_reaction_eV": 2.48}}}}, {"cell": 3, "atoms_M_and_X": [19, 65], "chosen_for": "being typical", "outcome": "The path has one saddle. The products' lowest form is 0.27 eV under the path's own end.", "over_the_free_gas_and_the_bare_film_eV": {"before the top": {"r²SCAN+rVV10": 0.41, "r²SCAN": 0.78, "rev-vdW-DF2": 0.6, "PBE0-D3(BJ)": 0.4}, "top": {"r²SCAN+rVV10": 2.36, "r²SCAN": 2.73, "rev-vdW-DF2": 2.18, "PBE0-D3(BJ)": 2.37}, "products": {"r²SCAN+rVV10": 1.56, "r²SCAN": 1.92, "rev-vdW-DF2": 1.49, "PBE0-D3(BJ)": 1.51}}, "barrier_eV": {"r²SCAN+rVV10": 1.94, "r²SCAN": 1.95, "rev-vdW-DF2": 1.58, "PBE0-D3(BJ)": 1.97}, "r²SCAN+rVV10": {"zero-point_energies_to_add_eV": {"before the top": 0.13, "top": 0.01, "products": 0.12}, "top's_imaginary_wavenumber_with_the_rest_of_the_film_held_per_cm": 621, "bare_film": {"M's_neighbours_Å": "O 1.62, O 1.62, O 1.62, O 1.63", "X's_neighbours_Å": "Si 1.60, Si 1.62", "angles_at_X_from_M_degrees": [141], "distances_Å": {"M–X": 1.62}, "Bader_charges": {"M": 3.26, "X": -1.63}, "gap_at_Γ_eV": {"r²SCAN+rVV10": 5.85, "PBE0-D3(BJ)": 7.85}}, "before the top": {"distances_Å": {"M–X": 1.62, "M–Y": 3.54, "Y–H": 1.33, "X–H": 2.35}, "Bader_charges": {"M": 3.27, "X": -1.63, "Y": 0.05, "H": -0.05}, "Y's_neighbours_Å": "H 1.33, H 1.34", "gap_at_Γ_eV": {"r²SCAN+rVV10": 4.48, "PBE0-D3(BJ)": 6.18}}, "top": {"distances_Å": {"M–X": 1.94, "M–Y": 2.43, "Y–H": 1.66, "X–H": 1.21}, "Bader_charges": {"M": 3.21, "X": -1.49, "Y": -0.45, "H": 0.46}, "other_bonds_changed": {"made": {"Si(M)–O": 1}}, "gap_at_Γ_eV": {"r²SCAN+rVV10": 4.62, "PBE0-D3(BJ)": 6.34}}, "products": {"distances_Å": {"M–X": 3.63, "M–Y": 2.21, "Y–H": 4.02, "X–H": 0.97}, "Bader_charges": {"M": 3.13, "X": -1.51, "Y": -0.59, "H": 0.7}, "Y's_neighbours_Å": "H 1.34, Si 2.21", "other_bonds_changed": {"made": {"Si(M)–O": 1}}, "gap_at_Γ_eV": {"r²SCAN+rVV10": 4.16, "PBE0-D3(BJ)": 5.86}}, "atoms_about_M_at_the_top_Å": "Si(M) 0.00 0.00 0.00; O 0.65 -1.41 -0.63; O -0.15 -0.60 1.57; O -0.79 1.49 0.14; O(X) -1.65 -0.56 -0.86; O 1.71 0.84 0.47; H(H) -0.99 -0.19 -1.81; S(Y) 0.34 0.65 -2.32; H 0.93 -0.48 -2.72; Si -3.12 0.10 -1.11; O -1.89 -3.03 0.29; O -2.95 1.42 -2.02; O -3.89 0.58 0.22; O -1.25 -3.12 -2.31; O -1.16 3.04 -3.13; O -4.07 -0.96 -1.86", "rates": {"25 °C": {"log10_prefactor_per_s": 14.7, "log10_rate_once_there_per_s": -18.1, "log10_rate_at_1_bar_per_s": -35.4, "its_range_over_the_methods": [-41.7, -32.4], "free_energy_of_reaction_eV": 2.15}, "400 °C": {"log10_prefactor_per_s": 13.8, "log10_rate_once_there_per_s": -0.8, "log10_rate_at_1_bar_per_s": -13.1, "its_range_over_the_methods": [-15.9, -11.8], "free_energy_of_reaction_eV": 2.75}, "900 °C": {"log10_prefactor_per_s": 13.6, "log10_rate_once_there_per_s": 5.2, "log10_rate_at_1_bar_per_s": -5.3, "its_range_over_the_methods": [-6.9, -4.6], "free_energy_of_reaction_eV": 3.49}}}}, {"cell": 3, "atoms_M_and_X": [21, 53], "chosen_for": "a low top", "outcome": "The path has one saddle.", "over_the_free_gas_and_the_bare_film_eV": {"before the top": {"r²SCAN+rVV10": -0.22, "r²SCAN": 0.13, "rev-vdW-DF2": -0.12, "PBE0-D3(BJ)": -0.22}, "top": {"r²SCAN+rVV10": 1.15, "r²SCAN": 1.51, "rev-vdW-DF2": 1.07, "PBE0-D3(BJ)": 1.2}, "products": {"r²SCAN+rVV10": 0.38, "r²SCAN": 0.74, "rev-vdW-DF2": 0.42, "PBE0-D3(BJ)": 0.35}}, "barrier_eV": {"r²SCAN+rVV10": 1.38, "r²SCAN": 1.38, "rev-vdW-DF2": 1.2, "PBE0-D3(BJ)": 1.42}, "r²SCAN+rVV10": {"zero-point_energies_to_add_eV": {"before the top": 0.09, "top": 0.0, "products": 0.14}, "top's_imaginary_wavenumber_with_the_rest_of_the_film_held_per_cm": 996, "bare_film": {"M's_neighbours_Å": "O 1.60, O 1.61, O 1.62, O 1.63", "X's_neighbours_Å": "Si 1.62, Si 1.63", "angles_at_X_from_M_degrees": [132], "distances_Å": {"M–X": 1.62}, "Bader_charges": {"M": 3.27, "X": -1.62}, "gap_at_Γ_eV": {"r²SCAN+rVV10": 5.85, "PBE0-D3(BJ)": 7.85}}, "before the top": {"distances_Å": {"M–X": 1.63, "M–Y": 3.85, "Y–H": 1.34, "X–H": 2.34}, "Bader_charges": {"M": 3.27, "X": -1.63, "Y": 0.06, "H": -0.02}, "Y's_neighbours_Å": "H 1.34, H 1.34", "gap_at_Γ_eV": {"r²SCAN+rVV10": 4.24, "PBE0-D3(BJ)": 5.96}}, "top": {"distances_Å": {"M–X": 1.91, "M–Y": 2.32, "Y–H": 1.57, "X–H": 1.29}, "Bader_charges": {"M": 3.14, "X": -1.51, "Y": -0.44, "H": 0.44}, "gap_at_Γ_eV": {"r²SCAN+rVV10": 5.39, "PBE0-D3(BJ)": 7.2}}, "products": {"distances_Å": {"M–X": 2.6, "M–Y": 2.12, "Y–H": 2.48, "X–H": 0.97}, "Bader_charges": {"M": 3.11, "X": -1.44, "Y": -0.73, "H": 0.64}, "Y's_neighbours_Å": "H 1.36, Si 2.12", "gap_at_Γ_eV": {"r²SCAN+rVV10": 4.92, "PBE0-D3(BJ)": 6.64}}, "atoms_about_M_at_the_top_Å": "Si(M) 0.00 0.00 0.00; O 1.44 -0.62 0.44; O -1.08 -1.14 -0.46; O 0.37 0.44 -1.64; O(X) -0.62 0.01 1.81; H(H) -0.34 1.26 1.76; S(Y) -0.36 2.23 0.52; H 0.91 2.60 0.29; P -0.17 1.55 -2.56; Si -2.17 -0.25 2.27; O -2.66 -1.62 1.55; O 0.35 2.90 -2.30; O -3.04 1.06 1.85; O 1.48 2.30 3.31; O -2.35 -0.51 3.84; O -1.51 3.13 3.69", "rates": {"25 °C": {"log10_prefactor_per_s": 13.7, "log10_rate_once_there_per_s": -9.5, "log10_rate_at_1_bar_per_s": -15.0, "its_range_over_the_methods": [-21.0, -13.6], "free_energy_of_reaction_eV": 1.0}, "400 °C": {"log10_prefactor_per_s": 13.0, "log10_rate_once_there_per_s": 2.7, "log10_rate_at_1_bar_per_s": -4.0, "its_range_over_the_methods": [-6.7, -3.4], "free_energy_of_reaction_eV": 1.61}, "900 °C": {"log10_prefactor_per_s": 12.8, "log10_rate_once_there_per_s": 6.9, "log10_rate_at_1_bar_per_s": 0.0, "its_range_over_the_methods": [-1.6, 0.3], "free_energy_of_reaction_eV": 2.37}}}}], "run_times": ["r²SCAN+rVV10 relaxation of the film alone, in VASP, 3 runs (110 atoms): 235 to 274 s each on 16 vCPUs (Intel Xeon).", "a search for the reaction's paths with the learned potential PET-MAD and D3(BJ), 3 runs (113 atoms): 3,127 to 5,108 s each on 8 vCPUs (AMD EPYC, Intel Xeon).", "r²SCAN+rVV10 search for the saddle and its two sides, in VASP, with the learned potential PET-MAD choosing the steps, 6 runs (113 atoms): 1,374 to 3,550 s each on 16 vCPUs (AMD EPYC, Intel Xeon).", "r²SCAN+rVV10 relaxation of the products, in VASP, with the learned potential PET-MAD choosing the steps, 6 runs (113 atoms): 165 to 491 s each on 16 vCPUs (AMD EPYC, Intel Xeon).", "single points in r²SCAN+rVV10, then rev-vdW-DF2, then r²SCAN, then PBE0-D3(BJ), in VASP, 22 runs (3 to 113 atoms): 213 to 2,178 s each on 16 vCPUs (AMD EPYC, Intel Xeon).", "r²SCAN+rVV10 vibrations of the reacting atoms, by finite differences, in VASP, 24 runs (110 to 113 atoms): 630 to 5,527 s each on 16 vCPUs (AMD EPYC, Intel Xeon).", "r²SCAN+rVV10 single points with no spin, opposed spins and as a triplet, in VASP, 12 runs (113 atoms): 450 to 2,886 s each on 16 vCPUs (AMD EPYC, Intel Xeon).", "r²SCAN+rVV10 relaxation of the film once the gas is taken out, in VASP, with the learned potential PET-MAD choosing the steps, 6 runs (110 atoms): 209 to 580 s each on 16 vCPUs (AMD EPYC, Intel Xeon).", "r²SCAN+rVV10 relaxation and vibrations of the free gas, in VASP (3 atoms): 383 s on 16 vCPUs (AMD EPYC)."]}